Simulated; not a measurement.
{"formula": "Cs2NaScF6", "space_group": "Fm-3m", "property": "dielectric response", "method": {"name": "r²SCAN perturbation theory, at 0 K", "program": "dft", "known_error": "In our tests against measurements, in r²SCAN, electronic permittivities under 5, in transition metals' compounds, were typically 10% off (4 crystals), and static ones under 20 were 4% off (85, mostly measured at room temperature)."}, "notes": ["The indices and the reflectance, at normal incidence, hold well below the gap and above the vibrations, and the polarisability is by Clausius and Mossotti's relation.", "Tensors have x along a and y in the plane of a and b, and a Born tensor is that of the atom at its site's listed position, with a row for each direction of the field.", "The listed frequencies are harmonic, at Γ and transverse, with each degenerate set given once. Stability away from Γ wasn't calculated.", "The remaining notes are on the crystal's structure and ground state.", "The gap of a halide in r²SCAN is typically 25 to 35% too narrow, by our tests."], "values": {"static_permittivity": 6.96, "electronic_permittivity": 2.29, "ionic_permittivity": 4.68, "refractive_index": 1.51, "principal_refractive_indices": [1.512, 1.512, 1.512], "birefringence": 0.0, "reflectance_below_the_gap": 0.042, "electronic_polarisability_Å3_per_formula_unit": 12.3, "static_permittivity_tensor": [[6.96, 0, 0], [0, 6.96, 0], [0, 0, 6.96]], "electronic_permittivity_tensor": [[2.29, 0, 0], [0, 2.29, 0], [0, 0, 2.29]], "born_charges_e": [{"site": "Cs", "mean": 1.34}, {"site": "Na", "mean": 1.22}, {"site": "Sc", "mean": 3.36}, {"site": "F", "mean": -1.21, "tensor": [[-1.55, 0, 0], [0, -1.04, 0], [0, 0, -1.04]]}], "infrared_active_frequencies_cm-1": [111, 175, 245, 437], "permittivity_that_each_adds": [1.74, 1.82, 0.41, 0.7], "other_optical_frequencies_cm-1": [79, 116, 164, 233, 355, 481], "highest_polar_longitudinal_frequency_cm-1": 514}, "structure": {"cell": {"a": 8.823}, "sites": [["Cs", "8c", 0.25, 0.25, 0.25], ["Na", "4a", 0, 0, 0], ["Sc", "4b", 0.5, 0.5, 0.5], ["F", "24e", 0.2697, 0, 0]], "relaxed_in": "r²SCAN", "starting_structure": "a calculated one from the Materials Project"}, "ground_state": {"method": "r²SCAN", "program": "dft", "energy_above_hull_meV_per_atom": 0, "magnetic_order": "none"}, "notes_on_the_results": {"notes": ["Of the 4.68 that the ions add to the mean permittivity, 1.82 comes from the vibration at 175 cm⁻¹ (kinetic energy 85% Na and 14% F), 1.74 from that at 111 cm⁻¹ (41% Cs, 38% F and 14% Sc) and 0.70 from that at 437 cm⁻¹ (51% F and 48% Sc). The polar vibrations' mean frequency, weighted by what each adds and taken over inverse squares, is 148 cm⁻¹.", "The lowest optical vibration's kinetic energy is 100% Cs, and the highest one's 100% F.", "The structure's symmetry forbids piezoelectricity."]}, "run_times": {"this_property": ["r²SCAN DFPT Γ-point phonons, permittivity and Born charges with their ground state (10 atoms, 4×4×4 k-mesh, further k-points of its own for the field's response): 33 s on 4 vCPUs (AMD EPYC)."]}}